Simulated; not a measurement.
{"formula": "LiInS2", "space_group": "Pna2_1", "property": "relaxed structure and ground state", "method": {"name": "vdW-DF2", "program": "VASP 6.6.1", "in_general": "The crystal is relaxed with density functional theory in VASP, a plane-wave PAW code, using vdW-DF2, a nonlocal van der Waals functional, with spin. DFT starts from a learned potential's guess (PET-MAD or PET-OMat) where that lies near the starting structure, and from the starting structure too where the guess goes far. A few collinear magnetic orders are tried wherever a moment survives, and the relaxation keeps the starting symmetry unless such an order lowers it. All this is at 0 K, for perfectly ordered crystals, without zero-point energy, spin–orbit coupling or a Hubbard U. VASP gives the energies, forces and stresses, and our own optimiser moves the atoms and the cell, with the stress corrected for the finite cutoff."}, "values": {"volume_Å3_per_atom": 24.36, "density_g_per_cm3": 3.17, "formation_energy_eV_per_atom": -1.081, "band_gap_eV": 1.81, "least_direct_gap_eV": 1.81, "magnetic_order": "none"}, "structure": {"cell": {"a": 7.085, "b": 8.211, "c": 6.699}, "sites": [["Li", "4a", 0.0854, 0.1249, 0], ["In", "4a", 0.0835, 0.6254, 0.0011], ["S", "4a", 0.0844, 0.6313, 0.3829], ["S", "4a", 0.0792, 0.1188, 0.3699]], "relaxed_in": "vdW-DF2", "starting_structure": "a measured one from the Crystallography Open Database", "before_relaxation": {"space_group": "Pna2_1", "cell": {"a": 6.887, "b": 8.05, "c": 6.474}, "sites": [["Li", "4a", 0.0912, 0.1121, 0], ["In", "4a", 0.0805, 0.6256, 0.0119], ["S", "4a", 0.0802, 0.6296, 0.3923], ["S", "4a", 0.0842, 0.1263, 0.3862]]}}, "measured": ["Measured at an unlisted temperature: a = 6.887 Å, b = 8.050 Å and c = 6.474 Å (Doklady Akademii Nauk SSSR 280, 398, 1985; COD 1508502). The relaxed volume is 8.6% larger. In the measured cell, the relaxed fractional coordinates put every atom within 0.13 Å of its measured place."], "notes_on_the_results": {"notes": ["Relaxed LiInS₂: space group Pna2_1, 16 atoms in the primitive cell, 24.36 Å³ per atom, 3.17 g/cm³", "Neighbours: Li has 4 S (1 at 2.46, 1 at 2.47 and 2 at 2.48 Å) [LiS₄ tetrahedron]. In has 4 S (3 at 2.55 and 1 at 2.56 Å) [InS₄ tetrahedron]. S1 has 2 Li at 2.46 and 2.47 Å and 2 In at 2.55 and 2.56 Å. S2 has 2 Li at 2.48 Å and 2 In at 2.55 Å.", "Formation energy: −1.081 eV per atom, from bcc Li (space group Im-3m), tetragonal In (space group I4/mmm) and orthorhombic S₈ (space group Fddd).", "Magnetism: no moments survive from a start with parallel spins.", "Band gap (vdW-DF2): 1.81 eV, direct, at Γ."]}, "run_times": {"this_calculation": ["VASP, vdW-DF2 single point, 2 runs (16 atoms): 71 s (54 k-points) and 1.8 min (3×3×3 k-mesh, spin-polarised, light settings) on 32 vCPUs.", "The learned potential PET-OMat, finite-difference Hessian to precondition DFT's relaxation (16 atoms): 11 s on 4 vCPUs (Intel Xeon).", "VASP, vdW-DF2 relaxation (16 atoms, 3×3×3 k-mesh, 3 steps): 2.0 min on 32 vCPUs (AMD EPYC).", "VASP, vdW-DF2 single point with band energies (16 atoms, 36 k-points, bands at 77 k-points): 2.5 min on 32 vCPUs (AMD EPYC).", "Together these used 4.0 vCPU-hours."]}}